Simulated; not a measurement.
{"material": "A free film of monoclinic (P2₁/c) HfO2 with (001) faces, 2 layers of cations thick, at its crystal's own lattice, with 2 × (O replaced by 2 F) on each face of the cell", "series": ["A free film of monoclinic (P2₁/c) HfO2 with (001) faces, 2 layers of cations thick, at its crystal's own lattice, with both faces ended alike. What changes is the ending.", "A free film of monoclinic (P2₁/c) HfO2 with (001) faces, at its crystal's own lattice, with 2 × (O replaced by 2 F) on each face of the cell. What changes is the thickness.", "A free film of a compound in the phase monoclinic (P2₁/c) with (001) faces, 2 layers of cations thick, at its crystal's own lattice, with 2 × (O replaced by 2 F) on each face of the cell. What changes is the compound.", "A free film of HfO2 with faces that come from the fluorite cube's {100}, 2 layers of cations thick, at its crystal's own lattice, with 2 × (O replaced by 2 F) on each face of the cell. What changes is the phase and its face."], "method": "Plane-wave PAW DFT in VASP 6.6.1, with static nuclei and a 600 eV cutoff, on a neutral periodic film of Hf4F8O4 with 14 Å of vacuum and a dipole correction. It was cut from the crystal's r²SCAN+rVV10 structure (indexed on a cell of 5.087, 5.183 and 5.249 Å at 90.0°, 99.3° and 90.0°), with a face of 5.087 × 5.183 Å at 90.0°. Energies are on a 2×2 k-mesh that is shifted off Γ. Levels are on a 2×2 one with Γ, which can miss a band's edge, and so are HSE06's energies, as differences from r²SCAN+rVV10's. One-shot HSE06 is HSE06's energy and levels on r²SCAN+rVV10's orbitals, without self-consistency. There is no vibrational energy, substrate or electrode. The learned potential PET-MAD, with an electrostatic term of ours, relaxed 519 arrangements of a face on 1 cut of the crystal, with the inside held, and then 12 whole films. It also relaxed 3 starts made from the forms that like films take at another thickness or strain, in a smaller cell or in a like compound. With steps from PET-MAD, r²SCAN+rVV10 relaxed 3 structures, and this is the lowest that keeps the phase. The others ended +0.05 and +0.05 eV from it. No larger cell was searched, and no other phase unless this film or a like one fell into it. Every atom was free, with no symmetry. The other functionals' values are single points on that structure and on its crystal's. By our own marks, a film keeps its phase if at most a twentieth of its middle layers' bonds break, as few are new, and as vectors they lie within 0.42 Å of the crystal's on average. A bond that moves by over 1.2 Å counts as broken.", "known_errors": ["We have no measured energy for this sort of ending.", "The crystals' ionisation energies in HSE06, one-shot or self-consistent, against 9 from photoemission on oxides and GaN: 7% off on average (our mark is 10%), and 3 are too large in size; the changes between them are 71% off (mark 50%), and 24 of 27 go the right way. This missed our marks.", "A search with twice the effort, from another seed, found a lower form, by over 0.02 J/m², in 3 of 34 films with an ending or moved ions that keep their phase. The largest gain was 0.09 J/m², or 8% of their mean surface energy.", "The records give the forms so found, but a film with no such start may have missed as much.", "In PBEsol, Quantum ESPRESSO's energies for each area differ from VASP's by 1.1% on average, in 82 of our bare films.", "On average over the 348 of our bare HfO2 films that had both, one-shot HSE06 differs from self-consistent HSE06 by 0.3% in the energy for each area, +0.05 eV (+0.6%) in the ionisation energy and +0.13 eV (+2.5%) in the gap.", "Another code, our DFT code, with its own PAW files, puts the polar, antipolar and tetragonal crystals' r²SCAN+rVV10 energies over the monoclinic's within 2.1 meV per cation of VASP's, and within 3.5%."], "doubts": ["Some of these results are doubtful; see the notes after them."], "thickness_at_the_crystal's_density_nm": 0.52, "r²SCAN+rVV10_phase": "Of the 14 bonds that its middle has as cut, it has broken 0, and it has made 0 new. As vectors they lie 0.27 Å from the crystal's. The coordination there is 6.6. So it keeps its phase.", "energies": {"about": "The film's energy over that of its crystal and the gases, for the area of its two faces, so it's their mean. The cell takes up 8 HF and gives off 4 H2O, as free molecules at 0 K.", "surface_energy_J_per_m2": {"r²SCAN+rVV10": -0.98, "r²SCAN": -1.113, "PBEsol": -0.91, "LDA": -1.025, "one-shot HSE06": -0.976, "HSE06": -0.98}, "the_compound's_usual_phase": "monoclinic (P2₁/c)", "the_film's_energy_over_that_phase's_crystal_and_the_gases_meV_per_cation": {"r²SCAN+rVV10": -806.6, "r²SCAN": -915.5, "PBEsol": -748.5, "LDA": -843.4, "one-shot HSE06": -803.3, "HSE06": -806.2}, "coverage": "7.59 × (O replaced by 2 F) per nm²", "energy_of_the_change_from_the_bare_film_eV": {"for": "each (O replaced by 2 F)", "r²SCAN+rVV10": -2.653, "r²SCAN": -2.57, "PBEsol": -2.316, "LDA": -2.627, "one-shot HSE06": -2.335, "HSE06": -2.334, "methods_agree_on_the_sign": "yes"}}, "r²SCAN+rVV10_stress": {"about": "The film's stress beyond its crystal's, as the mean of its two faces. It's positive where a face would shrink, and x is along the cell's first axis.", "surface_stress_N_per_m": {"xx": -0.47, "yy": 1.03, "xy": -0.18}}, "levels_eV": {"the_top's_vacuum_over_the_bottom's": {"r²SCAN+rVV10": 0.0, "r²SCAN": 0.0, "PBEsol": 0.0, "LDA": 0.0, "HSE06": 0.0}, "about_the_edges": "Against the vacuum beside each face. The film's own edges are its last filled and first empty levels, wherever in the film they lie. The crystal's edges are those of the bulk, placed by the mean potential at the middle layers' cations, so they leave out surface states and confinement.", "the_film's_own_edges": {"r²SCAN+rVV10": {"top": {"ionisation_energy": 9.73, "electron_affinity": 3.97}, "bottom": {"ionisation_energy": 9.73, "electron_affinity": 3.97}, "gap": 5.76}, "one-shot HSE06": {"top": {"ionisation_energy": 10.5, "electron_affinity": 3.43}, "bottom": {"ionisation_energy": 10.5, "electron_affinity": 3.43}, "gap": 7.07}, "HSE06": {"top": {"ionisation_energy": 10.61, "electron_affinity": 3.62}, "bottom": {"ionisation_energy": 10.61, "electron_affinity": 3.62}, "gap": 6.99}}, "the_crystal's_edges": {"r²SCAN+rVV10": {"top": {"ionisation_energy": 9.65, "electron_affinity": 5.1}, "bottom": {"ionisation_energy": 9.65, "electron_affinity": 5.1}, "gap": 4.55}, "one-shot HSE06": {"top": {"ionisation_energy": 10.39, "electron_affinity": 4.63}, "bottom": {"ionisation_energy": 10.39, "electron_affinity": 4.63}, "gap": 5.76}, "HSE06": {"top": {"ionisation_energy": 10.51, "electron_affinity": 4.85}, "bottom": {"ionisation_energy": 10.51, "electron_affinity": 4.85}, "gap": 5.66}}, "change_in_the_crystal's_ionisation_energy_from_the_bare_film_as_the_faces'_mean": {"r²SCAN+rVV10": 2.23, "one-shot HSE06": 2.23, "HSE06": 2.36, "methods_agree_on_the_sign": "yes"}}, "r²SCAN+rVV10_structure": {"about": "Coordinations are Hoppe's effective ones, with their weighted bond lengths. An anion's charge is Bader's, with its hydrogens'. A face's anions are those down to 1.2 Å under its outer layer of cations.", "space_group_within_0.05_A": "P-1", "its_cut_leaves_two_like_faces": true, "the_crystal": {"coordination": 6.8, "bond_A": 2.125, "bader_charge_e": 2.65, "anions": ["4 O on 3 cations at 2.08 Å, -1.30 e", "4 O on 4 cations at 2.19 Å, -1.35 e"]}, "layers_of_cations_from_the_top": {"coordination": [6.6, 6.6], "bond_A": [2.082, 2.082], "bader_charge_e": [2.75, 2.75]}, "spacings_between_them_A": [2.637], "their_changes_from_the_crystal's_percent": [1.8], "each_face's_anions_and_any_foreign_ones_inside": {"top": ["1 F on 1 cation at 1.90 Å, -0.66 e", "3 F on 2 cations at 2.08 Å, -0.73 e", "1 O on 3 cations at 2.08 Å, -1.30 e"], "bottom": ["1 F on 1 cation at 1.90 Å, -0.66 e", "3 F on 2 cations at 2.08 Å, -0.73 e", "1 O on 3 cations at 2.08 Å, -1.30 e"]}, "cell_A": [[5.087, 0.0, 0.0], [0.0, 5.183, 0.0], [0.0, 0.0, 20.3]], "fractional_positions": {"F": "0.1154 0.8559 0.6564; 0.6691 0.6829 0.6200; 0.6264 0.1797 0.6168; 0.1564 0.2833 0.5944; 0.3432 0.7174 0.4056; 0.8732 0.8210 0.3832; 0.8306 0.3178 0.3800; 0.3842 0.1447 0.3436", "Hf": "0.9295 0.9523 0.5791; 0.4884 0.4550 0.5508; 0.0112 0.5457 0.4492; 0.5701 0.0484 0.4209", "O": "0.1913 0.7229 0.5295; 0.7946 0.2509 0.5018; 0.7050 0.7498 0.4982; 0.3083 0.2778 0.4705"}}, "notes_on_the_results": {"doubts": ["The bare film that its change counts from is only metastable, 0.49 J/m² over one that has left the phase, in r²SCAN+rVV10."]}, "run_times": ["a crystal's r²SCAN+rVV10 relaxation in VASP, with steps from PET-MAD, 3 runs (12 to 24 atoms): 415 to 482 s each on 16 vCPUs (AMD EPYC).", "a search of the faces with the learned potential PET-MAD, 5 runs (12 to 16 atoms): 51 to 119 s each on 16 vCPUs (AMD EPYC, Intel Xeon).", "a film's r²SCAN+rVV10 relaxation in VASP, with steps from PET-MAD, 7 runs (12 to 16 atoms): 179 to 652 s each on 8 vCPUs (AMD EPYC, Intel Xeon).", "relaxations with the learned potential PET-MAD, 4 runs (12 to 16 atoms): 20 to 39 s each on 8 vCPUs (AMD EPYC, Intel Xeon).", "a film's single points in VASP, in r²SCAN+rVV10, r²SCAN, PBEsol and the LDA, with Bader's charges by critic2, 2 runs (12 to 16 atoms): 221 to 339 s each on 8 vCPUs (AMD EPYC, Intel Xeon).", "a film's one-shot HSE06 single point in VASP, after one in r²SCAN+rVV10, 2 runs (12 to 16 atoms): 107 to 140 s each on 16 vCPUs (AMD EPYC).", "a film's HSE06 single point in VASP, after one in r²SCAN+rVV10, 2 runs (12 to 16 atoms): 275 to 356 s each on 16 vCPUs (AMD EPYC, Intel Xeon).", "a crystal's single points in VASP, in r²SCAN+rVV10, r²SCAN, PBEsol and the LDA, with Bader's charges by critic2 (12 atoms): 188 s on 8 vCPUs (AMD EPYC).", "a crystal's one-shot HSE06 single point in VASP, after one in r²SCAN+rVV10, 2 runs (12 atoms): 135 to 137 s each on 8 vCPUs (AMD EPYC).", "a crystal's HSE06 single point in VASP, after one in r²SCAN+rVV10 (12 atoms): 495 s on 16 vCPUs (AMD EPYC).", "a crystal's single points in VASP, in r²SCAN+rVV10, r²SCAN, PBEsol and the LDA, with Bader's charges by critic2 (12 atoms): 176 s on 16 vCPUs (AMD EPYC).", "a crystal's HSE06 single point in VASP, after one in r²SCAN+rVV10 (12 atoms): 583 s on 32 vCPUs (AMD EPYC).", "a crystal's r²SCAN+rVV10 relaxation in VASP, with steps from PET-MAD, 6 runs (12 atoms): 264 to 519 s each on 8 vCPUs (AMD EPYC).", "a molecule's r²SCAN+rVV10 relaxation in VASP, and its single points in the other functionals, 2 runs (2 to 3 atoms): 457 to 496 s each on 16 vCPUs (AMD EPYC)."]}